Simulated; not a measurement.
{"formula": "Ag2Zn4Al3", "space_group": "C2/m", "property": "electric field gradients and quadrupole couplings", "method": {"name": "r²SCAN", "program": "dft", "known_error": "In our tests on 74 crystals, 83 quadrupole couplings of various elements lay typically 10% from the measured ones, and within 25% four times in five, though small ones can be far off."}, "notes": ["The gradients are for atoms at rest. Vzz is the tensor's principal value of largest size. A coupling is the size of eQVzz/h, for the isotope's tabulated quadrupole moment Q (Stone, IAEA, INDC(NDS)-0833, 2021). A site's number counts its element's sites in the structure's order."], "caution": "Some of these results are doubtful; see the notes after them.", "structure": {"cell": {"a": 14.586, "b": 2.924, "c": 6.696, "beta": 97.51}, "sites": [["Ag", "4i", 0.3331, 0, 0.9474], ["Zn", "4i", 0.28, 0, 0.3425], ["Zn", "4i", 0.45, 0, 0.3047], ["Al", "2a", 0, 0, 0], ["Al", "4i", 0.1044, 0, 0.3845]], "relaxed_in": "r²SCAN", "starting_structure": "a calculated one from the Alexandria database"}, "values": {"sites": {"Ag": {"Vzz_1e21_V_per_m2": 1.24, "asymmetry": 0.1}, "Zn1": {"Vzz_1e21_V_per_m2": 3.1, "asymmetry": 0.63, "isotope": "67Zn", "quadrupole_coupling_size_MHz": 9.14, "highest_NQR_line_MHz": 2.57}, "Zn2": {"Vzz_1e21_V_per_m2": 2.26, "asymmetry": 0.71, "isotope": "67Zn", "quadrupole_coupling_size_MHz": 6.65, "highest_NQR_line_MHz": 1.85}, "Al1": {"Vzz_1e21_V_per_m2": -0.71, "asymmetry": 0.37, "Vzz_axis": "at 42° to its shortest bond (to Zn)", "isotope": "27Al", "quadrupole_coupling_size_MHz": 2.53, "highest_NQR_line_MHz": 0.739}, "Al2": {"Vzz_1e21_V_per_m2": -1.3, "asymmetry": 0.41, "Vzz_axis": "at 40° to its shortest bond (to Zn)", "isotope": "27Al", "quadrupole_coupling_size_MHz": 4.6, "highest_NQR_line_MHz": 1.34}}}, "ground_state": {"method": "r²SCAN", "program": "dft", "energy_above_hull_meV_per_atom": 59, "magnetic_order": "none"}, "notes_on_the_results": {"notes": ["At Al1, a coarser mesh of k-points changes the gradient by 6%.", "By Löwdin's projections, Al1's p orbital along the axis of Vzz holds 1.06 electrons, and the two across it 0.82 each on average; Al2's p orbital along the axis of Vzz holds 1.09 electrons, and the two across it 0.93 each on average. These counts move charge from anions to cations, so they compare only between sites with like neighbours, and to about 0.03 electron. In our tests such counts followed large changes of a gradient, but not always those of about 10%.", "At Ag, Zn1 and Zn2, a coarser mesh of k-points may change the gradient by up to a quarter, or by 0.04 × 10²¹ V/m² where it is small."]}, "run_times": {"this_property": ["r²SCAN single point with electric field gradients, 2 runs (9 atoms): 11 s (1,500 k-points) and 31 s (3,000 k-points) on 16 vCPUs (AMD EPYC).", "r²SCAN single point (9 atoms, 756 k-points): 14 s on 16 vCPUs (AMD EPYC).", "Together these used 15 vCPU-minutes."]}}